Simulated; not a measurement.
{"formula": "Ni2Si", "space_group": "Pnma", "property": "relaxed structure and ground state", "method": {"name": "RPBE", "program": "dft", "in_general": "The crystal is relaxed with density functional theory in a plane-wave PAW code, using RPBE, a GGA functional, with spin. DFT starts from a learned potential's guess (PET-MAD or PET-OMat) where that lies near the starting structure, and from the starting structure too where the guess goes far. A few collinear magnetic orders are tried wherever a moment survives, and the relaxation keeps the starting symmetry unless such an order lowers it. All this is at 0 K, for perfectly ordered crystals, without zero-point energy, spin–orbit coupling, a Hubbard U or long-range dispersion forces."}, "structure": {"cell": {"a": 5.071, "b": 3.757, "c": 7.121}, "sites": [["Ni", "4c", 0.0401, 0.25, 0.203], ["Ni", "4c", 0.169, 0.25, 0.5603], ["Si", "4c", 0.2143, 0.25, 0.885]], "relaxed_in": "RPBE", "starting_structure": "a measured one from the Crystallography Open Database", "before_relaxation": {"space_group": "Pnma", "cell": {"a": 4.99, "b": 3.72, "c": 7.06}, "sites": [["Ni", "4c", 0.042, 0.25, 0.203], ["Ni", "4c", 0.175, 0.25, 0.563], ["Si", "4c", 0.237, 0.25, 0.886]]}}, "values": {"volume_Å3_per_atom": 11.31, "density_g_per_cm3": 7.12, "formation_energy_eV_per_atom": -0.515, "band_gap_eV": 0.0, "magnetic_order": "none"}, "measured": ["Measured at an unlisted temperature: a = 4.990 Å, b = 3.720 Å and c = 7.060 Å (Toman, Acta Crystallographica 5, 329, 1952; COD 2310985). The relaxed volume is 3.5% larger. In the measured cell, the relaxed fractional coordinates put every atom within 0.12 Å of its measured place."], "notes_on_the_results": {"notes": ["Relaxed Ni₂Si: space group Pnma, 12 atoms in the primitive cell, 11.31 Å³ per atom, 7.12 g/cm³", "Neighbours: Ni1 has 5 Si (2 at 2.36, 1 at 2.43 and 2 at 2.60 Å) and 8 Ni at 2.60 to 2.74 Å. Ni2 has 5 Si (4 at 2.32 to 2.34 and 1 at 2.79 Å) and 8 Ni at 2.60 to 2.74 Å. Si has 10 Ni at 2.32 to 2.79 Å. The shortest Si–Si distance is 3.18 Å.", "Formation energy: −0.515 eV per atom, from ferromagnetic fcc Ni (space group Fm-3m) and Si (space group Fd-3m).", "Magnetism: no moments. No lower state came from starting with parallel spins.", "Band gap (RPBE): none, so it is a metal. The density of states at the Fermi level, averaged over about 0.1 eV, is 0.52 per eV per atom."]}, "run_times": {"this_calculation": ["RPBE single point, 5 runs (12 atoms): from 5 s (240 k-points, light settings) to 27 s (240 k-points, spin-polarised, light settings) on 4 vCPUs, summing to 94 s.", "RPBE relaxation (12 atoms, 288 k-points, 7 steps): 18 s on 16 vCPUs (AMD EPYC).", "RPBE single point with band energies (12 atoms, 320 k-points, bands at 290 k-points): 7 s on 16 vCPUs (AMD EPYC).", "Together these used 13 vCPU-minutes."]}}